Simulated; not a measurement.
{"formula": "PbCrO4", "space_group": "P2_1/c", "property": "relaxed structure and ground state", "method": {"name": "vdW-DF3-opt2", "program": "VASP 6.6.1", "in_general": "The crystal is relaxed with density functional theory in VASP, a plane-wave PAW code, using vdW-DF3-opt2, a nonlocal van der Waals functional, with spin. DFT starts from a learned potential's guess (PET-MAD or PET-OMat) where that lies near the starting structure, and from the starting structure too where the guess goes far. A few collinear magnetic orders are tried wherever a moment survives, and the relaxation keeps the starting symmetry unless such an order lowers it. All this is at 0 K, for perfectly ordered crystals, without zero-point energy, spin–orbit coupling or a Hubbard U. VASP gives the energies, forces and stresses, and our own optimiser moves the atoms and the cell, with the stress corrected for the finite cutoff.", "caveats": ["Spin–orbit coupling, which is left out, may narrow this gap. In our tests on 186 insulators with lead, pooled over methods from PBE and r²SCAN to hybrids and G₀W₀, it took 0.3 eV off the gap in the median, and up to 1.4."]}, "values": {"volume_Å3_per_atom": 14.66, "density_g_per_cm3": 6.1, "formation_energy_eV_per_atom": -1.825, "band_gap_eV": 1.78, "least_direct_gap_eV": 1.86, "magnetic_order": "none"}, "structure": {"cell": {"a": 6.808, "b": 7.441, "c": 8.729, "beta": 127.28}, "sites": [["Pb", "4e", 0.1757, 0.1446, 0.2769], ["Cr", "4e", 0.3216, 0.6649, 0.2018], ["O", "4e", 0.1421, 0.6548, 0.6249], ["O", "4e", 0.1955, 0.5086, 0.2521], ["O", "4e", 0.3452, 0.5987, 0.0319], ["O", "4e", 0.3944, 0.2129, 0.1114]], "relaxed_in": "vdW-DF3-opt2", "starting_structure": "a measured one from the Crystallography Open Database", "before_relaxation": {"space_group": "P2_1/c", "cell": {"a": 6.799, "b": 7.438, "c": 8.727, "beta": 127.11}, "sites": [["Pb", "4e", 0.1756, 0.1455, 0.2787], ["Cr", "4e", 0.3192, 0.6636, 0.2011], ["O", "4e", 0.1355, 0.6575, 0.6245], ["O", "4e", 0.1964, 0.5042, 0.2538], ["O", "4e", 0.3437, 0.5999, 0.0295], ["O", "4e", 0.396, 0.2141, 0.1141]]}}, "measured": ["Measured at an unlisted temperature: a = 6.799 Å, b = 7.438 Å, c = 8.727 Å and β = 127.11° (Effenberger and Pertlik, Zeitschrift für Kristallographie, 1986; COD 9015975). The relaxed volume is the same. In the measured cell, the relaxed fractional coordinates put every atom within 0.05 Å of its measured place."], "notes_on_the_results": {"notes": ["Relaxed PbCrO₄: space group P2_1/c, 24 atoms in the primitive cell, 14.66 Å³ per atom, 6.10 g/cm³", "Neighbours: Pb has 8 O at 2.53 to 2.79 Å [1 more O at 3.14 Å]. Cr has 4 O (1 at 1.64, 1 at 1.65 and 2 at 1.66 Å) [CrO₄ tetrahedron, angles 105 to 112°]. O1 has 1 Cr at 1.66 Å and 2 Pb at 2.53 and 2.79 Å. O2 has 1 Cr at 1.65 Å and 2 Pb at 2.59 and 2.73 Å. O3 has 1 Cr at 1.66 Å and 2 Pb at 2.54 and 2.64 Å. O4 has 1 Cr at 1.64 Å and 2 Pb at 2.57 and 2.68 Å. The shortest Pb–Cr distance is 3.32 Å.", "Formation energy: −1.825 eV per atom, from fcc Pb (space group Fm-3m), antiferromagnetic bcc Cr (space group Im-3m) and O₂ molecules.", "Magnetism: no moments survive from a start with parallel spins.", "Band gap (vdW-DF3-opt2): 1.78 eV, indirect, from a point near k = (0.46, 0, −0.28) to the zone-boundary point k = (0.5, 0, 0). At their nearest, the two edges' k-points lie 0.29 Å⁻¹ apart. The least direct gap is 1.86 eV, at a point near k = (0.49, 0.02, −0.17). Spin–orbit coupling, which is left out, may narrow this gap. In our tests on 186 insulators with lead, pooled over methods from PBE and r²SCAN to hybrids and G₀W₀, it took 0.3 eV off the gap in the median, and up to 1.4. Here k is in the reciprocal axes of the conventional cell."]}, "run_times": {"this_calculation": ["The learned potential PET-OMat, first guess at the structure, which DFT may not use (24 atoms): 9 s on 4 vCPUs (AMD EPYC).", "VASP, vdW-DF3-opt2 single point (24 atoms, 16 k-points, spin-polarised, light settings): 1.8 min on 32 vCPUs (Intel Xeon).", "The learned potential PET-OMat, finite-difference Hessian to precondition DFT's relaxation, 2 runs (24 atoms): 10 to 11 s each on 4 vCPUs (Intel Xeon).", "VASP, vdW-DF3-opt2 relaxation, 2 runs (24 atoms): 7.7 min (60 k-points, 3 steps) and 13 min (16 k-points, 8 steps) on 32 vCPUs (AMD EPYC).", "VASP, vdW-DF3-opt2 single point with band energies (24 atoms, 36 k-points, bands at 163 k-points): 20 min on 32 vCPUs (AMD EPYC).", "Together these used 23 vCPU-hours."]}}